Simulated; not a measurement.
{"formula": "La3Re2O10", "space_group": "C2/m", "property": "relaxed structure and formation energy", "method": {"name": "r²SCAN", "program": "dft", "known_error": "On oxides and halides in our tests, it missed measured formation enthalpies by 0.07 eV per atom and volumes by 1% on average. Its competing phases and elements may have used any of our builds. Put on one zero, their energies agreed within 0.13 meV per atom in nine of ten, but about one magnetic run in fifty ended in another state."}, "notes": ["A learned potential took the relaxation's first steps, and DFT finished it. No distortion of lower symmetry was looked for, except any that an order of spins or orbitals brings, so the crystal may be unstable against one.", "The values with spin–orbit coupling rest on a further run, with no atom moved and the spins started along c. All the others leave it out.", "The hull is built from a list of measured and predicted phases of these elements, in the same method. Most of those were relaxed by a learned potential and then loosely by DFT, which in a few left the potential's cell as it was.", "In our tests the cohesive energies of 22 transition metals missed by 0.4 eV per atom on average, and a compound carries its elements' errors in proportion.", "A label such as La1 counts that element's sites, in the structure's order.", "The formation energy is relative to double hcp La, hcp Re and O₂ molecules.", "Our list of phases has no other structure of this formula, so none was compared.", "Its gap is called direct or indirect in the zone of the magnetic cell, which is twice as large as the crystal's primitive cell and folds its bands.", "r²SCAN can choose the wrong magnetic order, or give one to a crystal that really has none."], "caution": "Some of these results are doubtful; see the notes after them.", "values": {"formation_energy_eV_per_atom": -2.856, "energy_above_hull_meV_per_atom": 0, "cohesive_energy_eV_per_atom": 6.54, "band_gap_eV": 0.48, "gap_is_direct": false, "least_direct_gap_eV": 0.63, "density_g_per_cm3": 7.87, "volume_Å3_per_atom": 13.34, "magnetic_order": "antiferromagnetic", "kind_of_order_is_decided_in_this_method": true, "net_moment_μB_per_formula_unit": 0.0, "formation_energy_with_spin_orbit_eV_per_atom": -2.848, "band_gap_with_spin_orbit_eV": 0.45, "dimensions_of_bonding": 3, "is_polar": false, "nearest_neighbours_Å": {"Re–O": 1.87, "La–O": 2.39}, "neighbours": {"La1": "8 O (2 at 2.42, 4 at 2.52 and 2 at 2.58 Å) [LaO₈ cube]", "La2": "8 O at 2.39 to 2.75 Å [4 more O at 3.23 Å]", "Re": "6 O at 1.87 to 2.04 Å and 1 Re at 2.49 Å [ReO₆ octahedron, angles 82 to 103°]", "O1 and O4": "1 Re at 1.87 to 1.93 Å and 3 La at 2.42 to 2.75 Å", "O2": "1 Re at 2.01 Å and 2 La at 2.39 Å", "O3": "2 Re at 1.97 and 2.04 Å (77° apart) and 1 La at 2.58 Å"}, "shortest_distances_of_other_pairs_Å": {"La–Re": 3.48, "La–La": 3.8}, "lowest_mixture_of_other_formulas": [{"formula": "La3Re2O9", "space_group": "P-1", "share_of_atoms": 0.4, "formation_energy_eV_per_atom": -2.896, "structure_is_from": "the Materials Project"}, {"formula": "La2Re2O9", "space_group": "P-1", "share_of_atoms": 0.371, "formation_energy_eV_per_atom": -2.593, "structure_is_by_analogy": true}, {"formula": "La3ReO8", "space_group": "P2_1/c", "share_of_atoms": 0.229, "formation_energy_eV_per_atom": -3.106, "structure_is_by_analogy": true}], "energy_above_that_mixture_meV_per_atom": -24}, "measured": ["Measured at an unlisted temperature: a = 7.901 Å, b = 7.866 Å, c = 7.115 Å and β = 115.44° (Torardi and Sleight, Journal of the Less-Common Metals 116, 293, 1986; COD 1530887). The relaxed volume is 0.2% larger. In the measured cell, the relaxed fractional coordinates put every atom within 0.04 Å of its measured place.", "Measured: volume 13.31 Å³/atom (diffraction)."], "structure": {"cell": {"a": 7.898, "b": 7.853, "c": 7.134, "beta": 115.21}, "sites": [["La", "2a", 0, 0, 0], ["La", "4h", 0, 0.2581, 0.5], ["Re", "4i", 0.3659, 0, 0.8257], ["O", "4i", 0.0963, 0, 0.7195], ["O", "4i", 0.3289, 0, 0.5294], ["O", "4i", 0.354, 0, 0.096], ["O", "8j", 0.1336, 0.2648, 0.2122]], "relaxed_in": "r²SCAN", "before_relaxation": {"source": "a measured one from the Crystallography Open Database", "space_group": "C2/m", "cell": {"a": 7.901, "b": 7.866, "c": 7.115, "beta": 115.44}, "sites": [["La", "2a", 0, 0, 0], ["La", "4h", 0, 0.2565, 0.5], ["Re", "4i", 0.3645, 0, 0.8257], ["O", "4i", 0.0963, 0, 0.7189], ["O", "4i", 0.3246, 0, 0.5267], ["O", "4i", 0.3545, 0, 0.0978], ["O", "8j", 0.1365, 0.2648, 0.2122]]}}, "notes_on_the_results": {"notes": ["Through its 8 O, La1 shares edges with 4 La and 2 Re, and corners with 4 La and 6 Re. Through its 8 O, La2 shares edges with 6 La and 4 Re, and corners with 2 La. Through its 6 O, Re shares edges with 5 La and 1 Re, and corners with 3 La.", "The relaxed crystal is itself among the listed phases, one from the Materials Project, and the Materials Project or the COD lists a sample in its space group.", "In r²SCAN, a gap as narrow as this crystal's is often half the real one, or less."]}, "run_times": {"relaxation_and_ground_state": ["r²SCAN single point, 2 runs (15 atoms): 8 s (96 k-points, light settings) and 13 s (45 k-points, spin-polarised) on 4 vCPUs (AMD EPYC).", "r²SCAN single point, 18 runs (spin-polarised): from 6 s (15 atoms, 96 k-points, light settings) to 21 s (30 atoms, 96 k-points) on 16 vCPUs (AMD EPYC), summing to 3.5 min.", "r²SCAN relaxation (15 atoms, 96 k-points, spin-polarised, 8 steps): 16 s on 16 vCPUs (AMD EPYC).", "r²SCAN single point with band energies, 3 runs (30 atoms, spin-polarised): from 20 s (32 k-points, bands at 14 k-points) to 86 s (96 k-points, bands at 196 k-points) on 16 vCPUs (AMD EPYC), summing to 2.5 min.", "r²SCAN+SOC single point with band energies (30 atoms, 32 k-points, bands at 14 k-points): 5.7 min on 16 vCPUs (AMD EPYC).", "Together these used 3.2 vCPU-hours."]}}